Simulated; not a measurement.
{"formula": "ZrNiPt6", "space_group": "C2/m", "property": "magnetic ground state among collinear orders", "method": {"name": "r²SCAN", "program": "dft", "known_error": "On metals of V to Ni other than oxides and halides in our tests, it told rightly whether a magnet has a net moment or is an antiferromagnet in 82 of 96, made strong magnets' net moments 14% too large on average, and gave moments to 13 of 22 that have no magnetic order. Its competing phases and elements may have used any of our builds. Put on one zero, their energies agreed within 0.13 meV per atom in nine of ten, but about one magnetic run in fifty ended in another state."}, "notes": ["The moments are spins alone, and a site's is that within a sphere whose radius is about 0.4 of its atom's shortest bond.", "A label such as Pt1 counts that element's sites, in the structure's order.", "The values with spin–orbit coupling rest on a further run, with no atom moved and the spins started along c. All the others leave it out.", "The polarisation is averaged over about 0.1 eV.", "Moments that are too large can reverse the polarisation's sign, as they do in iron.", "In our tests r²SCAN made most magnetic metals' net moments too large, a few by over half. A weak moment can be several times too large, and even a large one may not be real."], "caution": "Some of these results are doubtful; see the notes after them.", "structure": {"cell": {"a": 8.878, "b": 3.935, "c": 7.906, "beta": 116.69}, "sites": [["Zr", "2a", 0, 0, 0], ["Ni", "2c", 0, 0, 0.5], ["Pt", "4i", 0.2441, 0, 0.8632], ["Pt", "4i", 0.2553, 0, 0.3825], ["Pt", "4i", 0.4989, 0, 0.2494]], "relaxed_in": "r²SCAN", "starting_structure": "a calculated one from the Alexandria database"}, "values": {"magnetic_order": "ferromagnetic", "kind_of_order_is_decided_in_this_method": true, "net_moment_μB_per_formula_unit": 1.07, "magnetisation_T": 0.1, "site_moments_μB": {"Zr": -0.04, "Ni": 0.98, "Pt1": 0.04, "Pt2": 0.08}, "spin_polarisation_at_fermi_level_percent": 3, "with_spin_orbit": {"sizes_of_spin_moments_μB": {"Ni": 0.95}, "net_spin_moment_μB_per_formula_unit": 1.05}, "without_it_on_the_same_k_points": {"sizes_of_spin_moments_μB": {"Ni": 0.98}, "net_spin_moment_μB_per_formula_unit": 1.07}, "list_of_orders": [{"order": "parallel spins", "energy_meV_per_magnetic_atom": 0}, {"order": "spins opposed in none of the Ni–Ni pairs at 3.94 Å, none at 4.86 Å and half at 7.39 Å", "energy_meV_per_magnetic_atom": 10.9}, {"order": "spins opposed in none of the Ni–Ni pairs at 3.94 Å, half at 4.86 Å and 1/4 at 7.39 Å", "energy_meV_per_magnetic_atom": 14.7}, {"order": "spins opposed in none of the Ni–Ni pairs at 3.94 Å, all at 4.86 Å and half at 7.39 Å", "energy_meV_per_magnetic_atom": 35}, {"order": "spins opposed in all of the Ni–Ni pairs at 3.94 Å, half at 4.86 Å and half at 7.39 Å", "energy_meV_per_magnetic_atom": 43}]}, "ground_state": {"method": "r²SCAN", "program": "dft", "energy_above_hull_meV_per_atom": 87}, "notes_on_the_results": {"notes": ["By their coarse meshes of k-points, the list's energies can be several meV off.", "This is the lowest state found from eight collinear starts. The list's distances and energies, per Ni, are from rougher runs with fewer k-points, on the structure relaxed from parallel spins. With the two compared states relaxed and with the full k-points, the best other state lies 11.2 meV per Ni higher. The list leaves out further states, from +36 up."]}}